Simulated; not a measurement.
{"formula": "SrZnO2", "space_group": "R-3m", "property": "band gap", "method": {"name": "HSE06, without phonons or spin–orbit coupling, but for the values that name the coupling", "program": "dft", "known_error": "In our tests on 31 oxides and halides of Zn, Cd, Ga, In, Ge, Sn or Sb, HSE06's gap was nearly always narrower than the measured one, by 0.55 eV on average."}, "notes": ["HSE06's band edges were sought on its k-mesh, at points where the ground state's bands lie at or near their edges, and where its own levels pointed to a narrower gap. So a place that symmetry doesn't fix is usually taken from those bands, and is only rough.", "Coordinates of k are in the reciprocal axes of the conventional cell."], "structure": {"cell": {"a": 3.812, "c": 17.878}, "sites": [["Sr", "3a", 0, 0, 0], ["Zn", "3b", 0, 0, 0.5], ["O", "6c", 0, 0, 0.4026]], "relaxed_in": "r²SCAN", "starting_structure": "a calculated one from the Open Quantum Materials Database"}, "values": {"band_gap_eV": 3.87, "gap_type": "indirect", "valence_top_at": "zone-boundary point k = (0, 0, 1.5)", "conduction_bottom_at": "Γ", "least_direct_gap_eV": 4.5, "least_direct_gap_at": "near k = (0.03, 0, 0.33)", "band_gap_with_spin_orbit_eV": 3.84}, "measured": ["Measured on SrZnO2 (Pnma): band gap 3.95 eV (nanostructure, optical absorption edge)."], "ground_state": {"method": "r²SCAN", "program": "dft", "energy_above_hull_meV_per_atom": 138, "band_gap_eV": 2.82, "magnetic_order": "none"}, "notes_on_the_results": {"notes": ["The gap with spin–orbit coupling is HSE06's, less the 0.03 eV that the coupling takes from the gap in r²SCAN on this structure.", "The remaining notes are on the crystal's structure and ground state.", "The crystal lies 138 meV per atom above another structure of this formula, a measured one (COD 1540012) in space group Pnma."]}, "run_times": {"this_property": ["HSE06 single point with band energies (4 atoms, 108 k-points, bands at 4 k-points): 9 s on 16 vCPUs (AMD EPYC).", "r²SCAN+SOC single point with band energies (4 atoms, 108 k-points, with a search for the band edges over many further k-points): 12 s on 4 vCPUs (AMD EPYC).", "Together these used 3.2 vCPU-minutes.", "Of these, the runs added for a study of the band edges with spin–orbit coupling (methods run: r²SCAN+SOC) used 48 vCPU-seconds.", "A calculation may also rest on runs that weren't added for it."]}}